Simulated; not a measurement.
{"formula": "NaSr2IrO6", "space_group": "P2_1/c", "property": "altermagnetism and spin splitting", "method": {"name": "r²SCAN", "program": "dft", "known_error": "Its classing of a given order agreed with a second analysis for all 137 antiferromagnets in our tests, so it is as sure as the calculated order and structure."}, "notes": ["The values leave out spin–orbit coupling.", "The remaining notes are on the crystal's structure and ground state.", "The magnetic orders were compared without spin–orbit coupling, which is strong on Ir, and can change which is lowest.", "r²SCAN can choose the wrong magnetic order, or give one to a crystal that really has none."], "caution": "The crystal's structure or ground state is in some doubt; see the notes after the results.", "values": {"is_altermagnet": false, "largest_spin_moment_within_a_sphere_μB": 0.74, "best_other_order_less_best_altermagnet_meV_per_magnetic_atom": -23}, "structure": {"cell": {"a": 5.693, "b": 5.858, "c": 9.844, "beta": 125.16}, "sites": [["Na", "2a", 0, 0, 0], ["Sr", "4e", 0.2361, 0.0534, 0.7479], ["Ir", "2d", 0.5, 0, 0.5], ["O", "4e", 0.1883, 0.184, 0.4596], ["O", "4e", 0.2792, 0.7331, 0.4564], ["O", "4e", 0.3508, 0.0223, 0.2725]], "relaxed_in": "r²SCAN", "starting_structure": "a calculated one from the Alexandria database"}, "ground_state": {"method": "r²SCAN", "program": "dft", "energy_above_hull_meV_per_atom": 0, "magnetic_order": "antiferromagnetic"}, "notes_on_the_results": {"notes": ["In the calculated order, spins are opposed in all of the Ir–Ir pairs at 5.69 Å and in half at 5.73 Å. The real crystal's pattern can be another.", "It isn't an altermagnet, since a translation takes one spin's atoms to the other's, which makes the two spins' bands the same at every k-point. Of the orders that were searched, the best altermagnet lies 23 meV per Ir higher. That compares the best order of each sort on the structure and k-points of the search's rougher runs, and so leaves out what each gains by relaxing.", "The remaining notes are on the crystal's structure and ground state.", "The ground state's band edges weren't searched for again with spin–orbit coupling, so its gap with that may be too wide.", "Without a U, the gap in r²SCAN of a compound with moments on an open d shell can be several times too narrow."]}}